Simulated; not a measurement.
{"formula": "Pt2Ge", "space_group": "P-62m", "property": "relaxed structure and ground state", "method": {"name": "PBE+D3", "program": "dft", "in_general": "The crystal is relaxed with density functional theory in a plane-wave PAW code, using PBE+D3, with spin. That is PBE, a GGA functional, with the D3(BJ) correction for dispersion forces. DFT starts from a learned potential's guess (PET-MAD or PET-OMat) where that lies near the starting structure, and from the starting structure too where the guess goes far. A few collinear magnetic orders are tried wherever a moment survives, and the relaxation keeps the starting symmetry unless such an order lowers it. All this is at 0 K, for perfectly ordered crystals, without zero-point energy, spin–orbit coupling or a Hubbard U."}, "values": {"volume_Å3_per_atom": 15.3, "density_g_per_cm3": 16.75, "formation_energy_eV_per_atom": -0.377, "band_gap_eV": 0.0, "magnetic_order": "none"}, "structure": {"cell": {"a": 6.763, "c": 3.476}, "sites": [["Pt", "3f", 0.38, 0, 0], ["Pt", "3g", 0.7176, 0, 0.5], ["Ge", "1a", 0, 0, 0], ["Ge", "2d", "1/3", "2/3", 0.5]], "relaxed_in": "PBE+D3", "starting_structure": "a calculated one from the Materials Project", "before_relaxation": {"space_group": "P-62m", "cell": {"a": 6.744, "c": 3.541}, "sites": [["Pt", "3f", 0.3782, 0, 0], ["Pt", "3g", 0.7169, 0, 0.5], ["Ge", "1a", 0, 0, 0], ["Ge", "2d", "1/3", "2/3", 0.5]]}}, "notes_on_the_results": {"notes": ["Relaxed Pt₂Ge: space group P-62m, 9 atoms in the primitive cell, 15.30 Å³ per atom, 16.75 g/cm³", "Neighbours: Pt1 has 5 Ge (1 at 2.57 and 4 at 2.74 Å) and 6 Pt (2 at 2.87 and 4 at 2.89 Å). Pt2 has 4 Ge (2 at 2.44 and 2 at 2.58 Å) and 6 Pt (2 at 2.87 and 4 at 2.89 Å). Ge1 has 9 Pt (3 at 2.57 and 6 at 2.58 Å) [tricapped trigonal prism]. Ge2 has 9 Pt (3 at 2.44 and 6 at 2.74 Å). The shortest Ge–Ge distance is 3.48 Å.", "Formation energy: −0.377 eV per atom, from fcc Pt (space group Fm-3m) and Ge (space group Fd-3m).", "Magnetism: no moments. No lower state came from starting with parallel spins.", "Band gap (PBE+D3): none, so it is a metal. Its electrons could fill whole bands, but these overlap the next by at least 1.37 eV. The density of states at the Fermi level, averaged over about 0.1 eV, is 0.20 per eV per atom."]}, "run_times": {"this_calculation": ["PBE+D3 single point, 5 runs (9 atoms): from 11 s (112 k-points, spin-polarised) to 24 s (896 k-points) on 4 vCPUs (Intel Xeon), summing to 83 s.", "PBE+D3 relaxation (9 atoms, 396 k-points, 6 steps): 27 s on 4 vCPUs (Intel Xeon).", "PBE+D3 single point with band energies (9 atoms, 396 k-points, bands at 158 k-points): 32 s on 4 vCPUs (Intel Xeon).", "s-dftd3, D3 dispersion energies at several volumes (9 atoms): 1 s on 4 vCPUs (AMD EPYC).", "Together these used 9.5 vCPU-minutes."]}}